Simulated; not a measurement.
{"formula": "BaTa2O3(AsO4)2", "space_group": "R-3m", "property": "Seebeck coefficient against doping and temperature", "of": {"carriers": "holes"}, "method": {"name": "Boltzmann equation at a constant relaxation time, on r²SCAN's bands with spin–orbit coupling", "program": "The DFT code and BoltzTraP2 26.3.1", "known_error": "In our only tests with gaps over 1 eV in r²SCAN, on three oxides and TiCoSb, whose gaps reach 2.2 eV, it fell short of all 14 measured coefficients, typically by a third. Our checks add no k-points between the lines that a note describes, so a value can occasionally be off by several times what they show, above all where many bands cross near an edge, as in a supercell."}, "notes": ["Each mass is that of one parabolic band with as many holes and the same conductivity or Seebeck coefficient.", "The values without an axis are for grains of all orientations side by side.", "While one sign of carrier conducts, the coefficient depends on how the relaxation time changes with energy, and not on its length. The second set of values has scattering in proportion to the density of states, which in doped crystals missed measurements by more, nearly always falling short, and sometimes had the wrong sign.", "Doping only moves the Fermi level in the static crystal's bands, which is crude at 10²¹ per cm³. Phonon drag and polarons are left out, and whether the crystal can be so doped or so heated isn't calculated.", "The remaining notes are on the crystal's structure and ground state.", "In a wide-gap oxide of Ti, V, Nb, Ta, Mo or W, the gap in r²SCAN is typically 0 to 15% below the measured edge of absorption, by our tests."], "caution": "Some of these results are doubtful; see the notes after them.", "values": {"net_doping_per_cm3": [1e+18, 1e+19, 1e+20, 1e+21], "seebeck_coefficient_microvolt_per_K": {"300 K": [745, 547, 350, 155], "600 K": [799, 601, 402, 204], "900 K": [837, 638, 440, 242]}, "seebeck_coefficient_with_scattering_by_density_of_states_microvolt_per_K": {"300 K": [656, 459, 268, 112], "600 K": [781, 583, 386, 200], "900 K": [833, 634, 437, 243]}, "seebeck_coefficient_by_axis_microvolt_per_K": {"a": {"300 K": [742, 544, 346, 152], "600 K": [804, 606, 407, 210], "900 K": [846, 648, 449, 253]}, "c": {"300 K": [751, 552, 355, 159], "600 K": [791, 593, 394, 192], "900 K": [820, 621, 422, 223]}}, "conductivity_over_relaxation_time_1e18_per_ohm_m_s": {"300 K": [0.0082, 0.082, 0.8, 6.9], "600 K": [0.0049, 0.049, 0.48, 4.4], "900 K": [0.0037, 0.037, 0.37, 3.5]}, "conductivity_over_relaxation_time_by_axis_1e18_per_ohm_m_s": {"a": {"300 K": [0.0076, 0.076, 0.75, 6.4], "600 K": [0.0046, 0.046, 0.45, 4.1], "900 K": [0.0036, 0.036, 0.36, 3.4]}, "c": {"300 K": [0.0092, 0.092, 0.91, 8.0], "600 K": [0.0055, 0.055, 0.54, 4.9], "900 K": [0.0039, 0.039, 0.39, 3.6]}}, "fermi_level_below_the_valence_band_top_eV": {"300 K": [-0.15, -0.09, -0.03, 0.03], "600 K": [-0.38, -0.26, -0.14, -0.01], "900 K": [-0.62, -0.44, -0.26, -0.07]}, "conductivity_mass_in_electron_masses": {"300 K": [3.4, 3.5, 3.5, 4.1], "600 K": [5.8, 5.8, 5.8, 6.4], "900 K": [7.6, 7.6, 7.6, 8.1]}, "seebeck_mass_in_electron_masses": {"300 K": [7.0, 7.0, 7.0, 6.4], "600 K": [5.3, 5.3, 5.3, 5.0], "900 K": [4.8, 4.8, 4.7, 4.6]}, "highest_power_factor_over_relaxation_time_1e10_W_per_m_K2_s": {"300 K": 17, "600 K": 18, "900 K": 20}, "doping_at_that_power_factor_per_cm3": {"300 K": 7e+20, "600 K": 1e+21, "900 K": 1e+21}, "seebeck_coefficient_at_that_power_factor_microvolt_per_K": {"300 K": 190, "600 K": 204, "900 K": 242}, "gap_of_these_bands_eV": 3.24}, "structure": {"cell": {"a": 5.456, "c": 28.942}, "sites": [["Ba", "3a", 0, 0, 0], ["Ta", "6c", 0, 0, 0.1305], ["As", "6c", 0, 0, 0.398], ["O", "6c", 0, 0, 0.341], ["O", "9d", 0.5, 0, 0.5], ["O", "18h", 0.1648, 0.8352, 0.0845]], "relaxed_in": "r²SCAN", "starting_structure": "a calculated one, made by putting other elements into a structure from the Materials Project or the Crystallography Open Database and relaxing it with the learned potential PET-OMat"}, "ground_state": {"method": "r²SCAN", "program": "dft", "energy_above_hull_meV_per_atom": 13, "magnetic_order": "none"}, "notes_on_the_results": {"notes": ["The bands have a gap of 3.24 eV, against a gap of 3.32 eV without spin–orbit coupling.", "Within 0.3 eV of their top, the valence bands have maxima at Γ (one valley), at Γ (one valley, 0.03 eV lower), at Γ (one valley, 0.14 eV lower) and at the zone-boundary point k = (0, 0, 1.5) (one valley, shared by 2 bands, 0.27 eV lower). Here k is in the reciprocal axes of the conventional cell. Valleys with a barrier of under 15 meV between them count as one. Where two bands cross, the interpolation can make the crossing look like a valley.", "The sums count the calculated bands' states within 1.2 eV of the band edges, with BoltzTraP2's limit on the Fermi function's argument (fd._FD_XMAX) set to 60. For the second set, our script finds the mean squared velocity at each energy in bins of 0.005 meV, on up to eight randomly shifted k-meshes.", "BoltzTraP2 interpolated the bands from 116 k-points that symmetry leaves distinct, and misses further points near the edges by about 3 meV. The crystal's lattice planes lie up to 9.6 Å apart, so each k-point near a band edge was put on a line of 16 across the zone, at right angles to those planes. As a check, the sums were repeated with lines of half as many, and with a Fourier series that is smoother from one line to the next, each time with other random shifts. That changes the given tables of Seebeck coefficients and conductivities by 5% or less, with a coefficient's size taken as at least 86 μV/K and at most 500.", "The highest power factor is sought among the dopings of 10¹⁷ to 10²¹ per cm³ that give the coefficient the carriers' own sign, and leave the Fermi level within 0.5 eV of the gap. At 600 and 900 K it is still rising at one of those limits.", "The remaining notes are on the crystal's structure and ground state.", "The crystal lies 13 meV per atom above another structure of this formula, one from our own calculations in space group R-3c."]}, "run_times": {"this_property": ["r²SCAN+SOC single point with band energies, 2 runs (16 atoms, 49 k-points): 13 s (bands at 28 k-points) and 16 s (bands at 42 k-points) on 16 vCPUs (AMD EPYC).", "r²SCAN+SOC single point with band energies (16 atoms, 49 k-points, bands at 84 k-points): 3.2 min on 4 vCPUs (Intel Xeon).", "BoltzTraP2, band interpolation and Boltzmann transport, 3 runs (16 atoms, 14 bands): from 16 s (60 irreducible k-points) to 20 s (116 irreducible k-points) on 4 vCPUs (Intel Xeon), summing to 55 s.", "BoltzTraP2, band interpolation and search for valleys (16 atoms, 14 bands, 38 irreducible k-points): 3 s on 4 vCPUs (AMD EPYC).", "Together these used 24 vCPU-minutes."]}}